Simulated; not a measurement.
{"formula": "Sr2Zn7Si", "space_group": "P-4m2", "property": "orbital make-up of the electronic states", "method": {"name": "r²SCAN, with Löwdin's projections of the states", "program": "our DFT code", "known_error": "In our tests on 61 crystals, our DFT code and VASP agreed within 0.05 eV on a centre and 1 point on a share nine times in ten, but another choice of orbitals often changes a share by 10 to 60% of itself, and typically moves a centre by 0.1 eV, or by 0.3 for an early metal's d and 0.7 for a metal's p."}, "notes": ["Our DFT code projects the states on free atoms' orbitals, made orthogonal by Löwdin's method, and our own script averages over energy, so counts and shares are approximate.", "A shell's centre is the mean energy of the middle 80% of its filled states, over all its element's atoms, and its marks are the means around their 10% and 90% points. Its count includes its share of the bonds, so a formally empty shell has one too.", "In our tests against measurement (in arXiv:1505.05245 and arXiv:2007.11150), r²SCAN put the d states of Zn and Cd 1.6 to 3.2 eV too high.", "Energies are from the Fermi level, and states are counted down to −17 eV. A shell may have gaps between its marks, so its centre is a mean and needn't be a level. Weight in a distant band can pull a mark far out, and the centre too.", "Densities of states are of both spins, and are converged to about 5%, except beside narrow peaks and in dips. Those at the Fermi level are averaged over about 0.1 eV, so beside a steep edge they take in its tail.", "The empty d shell of Sr is projected on for the shares, and not for the counts.", "The d shell of Sr is wide enough to take in part of the neighbours' states, so its weight at the Fermi level can be too high."], "caution": "Some of these results are doubtful; see the notes after them.", "values": {"filled_shells": {"Zn 3d": {"electrons_per_atom": 10.0, "centre_eV": -7.44, "lower_mark_eV": -7.9, "upper_mark_eV": -6.9}, "Si 3p": {"electrons_per_atom": 4.0, "centre_eV": -2.91, "lower_mark_eV": -6.7, "upper_mark_eV": -0.8}}, "states_at_the_fermi_level_per_eV_per_atom": 0.43, "mean_states_per_eV_per_atom_in_ranges_from_the_fermi_level": {"−1.5 to 0 eV": 0.39, "−0.3 to 0 eV": 0.46, "0 to 0.3 eV": 0.41, "0 to 1.5 eV": 0.33}, "shares_at_the_fermi_level_percent": {"Sr 4d": 36, "Si 3p": 9, "Zn 3d": 1, "the rest": 53}, "states_at_the_fermi_level_per_eV_per_atom_of_its_element": {"Sr 4d": 0.77, "Zn 3d": 0.009, "Si 3p": 0.4}}, "structure": {"cell": {"a": 4.267, "c": 10.801}, "sites": [["Sr", "2g", 0, 0.5, 0.252], ["Zn", "1a", 0, 0, 0], ["Zn", "1b", 0.5, 0.5, 0], ["Zn", "1c", 0.5, 0.5, 0.5], ["Zn", "2g", 0, 0.5, 0.6298], ["Zn", "2g", 0, 0.5, 0.869], ["Si", "1d", 0, 0, 0.5]], "relaxed_in": "r²SCAN", "starting_structure": "a calculated one from the Alexandria database"}, "ground_state": {"method": "r²SCAN", "program": "our DFT code", "energy_above_hull_meV_per_atom": 83, "magnetic_order": "none"}, "notes_on_the_results": {"notes": ["Within 1.5 eV of the Fermi level the density of states, per eV and atom and averaged over about 0.1 eV, is highest (0.50) at −0.30 eV. Within 1.5 eV of the Fermi level it is lowest (0.25) at +1.15 eV.", "The rest of the states lies in shells that aren't named, such as most elements' outer s, or in no orbital, as between the atoms. At the Fermi level it is so large that the named shells are a poor description. Most metals' empty p shells aren't projected on, so their neighbours' counts and shares take in part of that weight."]}, "run_times": {"this_property": ["Our DFT code, r²SCAN single point with density of states, 2 runs (10 atoms, 256 k-points, 1,536-point k-mesh for the density of states): 30 to 31 s each on 16 vCPUs (AMD EPYC).", "Of these, the runs added for the analysis of the shells (methods run: r²SCAN) used 8.3 vCPU-minutes.", "Of these, the runs added for the analysis of the Fermi level (methods run: r²SCAN) used 8.0 vCPU-minutes.", "A calculation may also rest on runs that weren't added for it."]}}